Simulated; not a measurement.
{"formula": "Tm(SeO3)Cl", "space_group": "Pnma", "property": "Bader charges", "method": {"name": "r²SCAN, with Bader's analysis of the density", "program": "our DFT code", "known_error": "In our tests on ten compounds of lanthanides with 4f in the core, our DFT code's charge on the lanthanide was 0.03 to 0.08 e higher than VASP's, and no other element's differed by more."}, "notes": ["A Bader charge is not an oxidation state: in a salt it's usually smaller, and in an alloy it also counts how the atoms share the space.", "Our own script averages the atoms' charges, and gives any maximum of the density on a bond between two like atoms of a non-metal or metalloid to those atoms.", "The remaining notes are on the crystal's structure and ground state.", "Tm is calculated as trivalent, with its 4f electrons held in the core, so their moment and levels are left out. Its PAW file is pslibrary's, regenerated with an added f projector that was set by agreement with VASP.", "Tm's empty 4f level may really lie below the conduction band, and narrow the gap.", "The gap in r²SCAN is usually too narrow, unless a real 4f level lies inside it."], "values": {"mean_charges_e": {"Tm": 2.26, "Se": 2.15, "Cl": -0.77, "O": -1.22}, "mean_basin_volumes_Å3": {"Tm": 12.5, "Se": 16.2, "Cl": 32.3, "O": 15.4}}, "structure": {"cell": {"a": 7.228, "b": 6.831, "c": 8.676}, "sites": [["Tm", "4c", 0.1002, 0.25, 0.0386], ["Se", "4c", 0.2103, 0.25, 0.6335], ["Cl", "4c", 0.4317, 0.25, 0.1861], ["O", "4c", 0.2496, 0.25, 0.8234], ["O", "8d", 0.1391, 0.5715, 0.0694]], "relaxed_in": "r²SCAN", "starting_structure": "a calculated one from the Materials Project"}, "ground_state": {"method": "r²SCAN", "program": "our DFT code", "energy_above_hull_meV_per_atom": 0, "magnetic_order_without_4f_moments": "none"}, "run_times": {"this_property": ["Our DFT code, r²SCAN single point with Bader charges (24 atoms, 96 k-points): 14 s on 16 vCPUs (AMD EPYC)."]}}